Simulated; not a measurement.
{"formula": "Sr2Pb2YCu3O8", "space_group": "Pmna", "property": "orbital make-up of the electronic states", "method": {"name": "r²SCAN+U (U = 3 eV on Cu), with Löwdin's projections of the states", "program": "our DFT code", "known_error": "In our tests on eleven compounds of Cr to Ni, VASP's U, which acts on other orbitals than our DFT code's, gave the d states 1 to 9 points more of the valence edge, in one made the lowest empty state another band's, and moved the d states' centre up by up to 0.4 eV and the anion's p down by up to 0.6 in the five where those were compared, while another choice of orbitals often changes a share by 10 to 60% of itself."}, "notes": ["Our DFT code projects the states on free atoms' orbitals, made orthogonal by Löwdin's method, and our own script averages over energy, so counts and shares are approximate.", "A shell's centre is the mean energy of the middle 80% of its filled states, over all its element's atoms, and its marks are the means around their 10% and 90% points. Its count includes its share of the bonds, so a formally empty shell has one too.", "What a shell has below the lowest energy that is counted, as in the 2s bands of N, O and F, is left out, so its count can be short.", "Energies are from the valence-band top, and states are counted down to −12 eV, or −17 for Pb 6s. A shell may have gaps between its marks, so its centre is a mean and needn't be a level. Weight in a distant band can pull a mark far out, and the centre too.", "The U lowers the filled states of the shell that it acts on and raises the empty ones, so these figures depend on its size.", "The shares of the highest filled and the lowest empty state are means over any states that are degenerate with them. Those within 0.3 eV can differ, since a flatter band nearby can outweigh that state.", "The rest of the states lies in shells that aren't named, such as most elements' outer s, or in no orbital, as between the atoms. Most metals' empty p shells aren't projected on, so their neighbours' counts and shares take in part of that weight.", "The empty d shell of Sr is projected on for the shares, and not for the counts.", "The d shells of Sr and Y are wide enough to take in part of the neighbours' states, so their weight in the filled states can be too high.", "These states are calculated without spin–orbit coupling, which would split Pb 6p.", "The remaining notes are on the crystal's structure and ground state.", "In our tests on ten oxides and oxychlorides of divalent Cu, the gap in r²SCAN with a U missed measured ones by 0.4 eV on average, and was from 1.0 too narrow to 0.4 too wide.", "r²SCAN+U can choose the wrong magnetic order, or give one to a crystal that really has none.", "Where Cu is beyond divalent, the gap and the moments can be false: r²SCAN with a U gave both to LaCuO₃, whose films are paramagnetic metals (Wang et al., arXiv:2504.07369, 2025)."], "caution": "The crystal's structure or ground state is in some doubt; see the notes after the results.", "values": {"filled_shells": {"Pb 6s": {"electrons_per_atom": 1.7, "centre_eV": -6.42, "lower_mark_eV": -8.1, "upper_mark_eV": -0.9}, "Pb 6p": {"electrons_per_atom": 1.3, "centre_eV": -3.14, "lower_mark_eV": -5.5, "upper_mark_eV": -0.9}, "Y 4d": {"electrons_per_atom": 1.2, "centre_eV": -3.56, "lower_mark_eV": -5.8, "upper_mark_eV": -1.7}, "Cu 3d": {"electrons_per_atom": 9.4, "centre_eV": -3.38, "lower_mark_eV": -5.5, "upper_mark_eV": -1.3}, "O 2p": {"electrons_per_atom": 5.1, "centre_eV": -2.77, "lower_mark_eV": -5.5, "upper_mark_eV": -1.0}}, "shares_within_0.3_eV_of_the_valence_band_top_percent": {"O 2p": 56, "Cu 3d": 22, "Pb 6s": 12, "Pb 6p": 5, "the rest": 5}, "shares_within_0.3_eV_of_the_conduction_band_bottom_percent": {"Cu 3d": 66, "O 2p": 18, "Y 4d": 1, "Pb 6p": 1, "the rest": 14}, "shares_of_the_highest_filled_state_percent": {"O 2p": 55, "Pb 6s": 22, "Cu 3d": 11, "Pb 6p": 9, "the rest": 3}, "shares_of_the_lowest_empty_state_percent": {"Cu 3d": 69, "O 2p": 14, "Pb 6p": 1, "Y 4d": 1, "the rest": 16}}, "structure": {"cell": {"a": 5.365, "b": 15.778, "c": 5.439}, "sites": [["Sr", "4h", 0, 0.2194, 0.0003], ["Pb", "4h", 0, 0.3867, 0.4903], ["Y", "2a", 0, 0, 0], ["Cu", "2d", 0, 0.5, 0], ["Cu", "4h", 0, 0.105, 0.5004], ["O", "4g", 0.25, 0.0925, 0.25], ["O", "4g", 0.25, 0.9092, 0.25], ["O", "4h", 0, 0.2502, 0.5087], ["O", "4h", 0, 0.3836, 0.067]], "relaxed_in": "r²SCAN+U (U = 3 eV on Cu)", "starting_structure": "a calculated one from the Materials Project"}, "ground_state": {"method": "r²SCAN+U", "program": "our DFT code", "energy_above_hull_meV_per_atom": 8, "magnetic_order": "antiferromagnetic"}, "notes_on_the_results": {"notes": ["The remaining notes are on the crystal's structure and ground state.", "The electrons with a U may settle in several states, and this is the lowest that a search found in this cell."]}, "run_times": {"this_property": ["Our DFT code, r²SCAN+U single point with density of states, 2 runs (32 atoms, 75 k-points, 440-point k-mesh for the density of states, spin-polarised): 9.9 to 11 min each on 16 vCPUs (AMD EPYC).", "Of these, the runs added for the analysis of the shells (methods run: r²SCAN+U) used 3.0 vCPU-hours.", "Of these, the runs added for the analysis of the band edges (methods run: r²SCAN+U) used 2.6 vCPU-hours.", "A calculation may also rest on runs that weren't added for it."]}}